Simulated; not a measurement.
{"material": "VB₂ on GaN(0001)", "family": "contacts to nitride semiconductors", "design": {"semiconductor": "GaN", "face": "(0001)", "contact": "VB2"}, "name": "VB₂ on GaN(0001)", "semiconductor": "GaN", "semiconductor_face": "(0001)", "contact": "VB2", "contact_structure": "relaxed from COD 2107290", "contact_space_group": "P6/mmm", "spin": "none, so any magnetic order is left out", "terminating_element": null, "segregated_element": null, "method": "Periodic cells of alternating semiconductor and contact, each with two interfaces and its own orientation of the contact, which takes the strain. The learned potential PET-MAD chose each cell's endings and arrangement. Our DFT code then relaxed all but the semiconductor's middle in r²SCAN (PAW, 480 eV). A barrier joins r²SCAN's Fermi level to the bulk's HSE06 band edges through the electrostatic potential in that middle, with spin–orbit coupling in the valence edge. It is the named face's, and the interface energy is the mean of that face's and the opposite one's. The interface energy is against the bulk semiconductor and the strained contact, whose strain energy is the learned potential's, at the chemical potentials given, which are in the middle of any range that is left free, and against the pure element for any added atoms. That with no reservoir has each cell at the potentials that favour it least, of those that the two crystals allow. A relaxation has settled once its forces are under 0.12 eV/Å and the next step promises under 0.03 eV, or once they are under 0.35 eV/Å and two steps have gained under 0.03 eV.", "check_against_measurements": {"summary": "This method failed its comparison with measurements on such contacts. Against published electron barriers of 13 contacts on GaN and AlN, it was 1.16 eV off (root mean square), though studies of n-type and p-type layers differ by more than that among themselves. Within one study, the difference between two contacts was 1.00 eV off, which is worse than the 0.42 eV of predicting none. AlGaN₂, BN, most compounds and interface energies are unchecked. That comparison came before the search was made to favour stoichiometric faces, and a rerun of most of its cases was still worse than predicting none. The calculated gaps of GaN and AlN are 3.15 and 5.61 eV, against a measured 3.43 (Liu et al., MRS Proceedings) and 6.02 (Physical Review B 82, 075208, 2010). So these values are this method's, and aren't known to be a real contact's.", "properties": {}}, "notes": ["with one cell, the barrier is that of the arrangement found, and another search could give a different one", "on this polar face the barrier is rough, as the potential's slope in the semiconductor's middle is followed in a straight line to the face", "every interface is clean and at 0 K; the search lets the outer 3 to 4 Å of each crystal mix, which for a reactive metal can take up most or all of the contact, as that may be only 11 Å thick", "the search is short and can miss the lowest arrangement, and the barriers have no image lowering or band bending", "the k-mesh is shifted to leave out the zone's centre, so states at a band's very edge aren't sampled; a negative barrier means that the Fermi level lies in the band, and its size is rough", "VASP supplied the band edges' small steps from the k-mesh to the true extrema, and the spin–orbit shift", "in choosing the cells, any more or less N than a stoichiometric face has was priced at whichever end of the semiconductor's range of chemical potentials favours it least", "the search could add or remove outer atoms, so the element that meets the contact needn't be the one that usually ends this face"], "electron_barrier_eV": 1.32, "hole_barrier_eV": 1.84, "hse06_band_gap_eV": 3.15, "interface_energy_J_per_m2": 2.26, "interface_energy_with_no_reservoir_J_per_m2": 2.32, "values_are": "means over the cells", "cells_without_a_result": 0, "barrier_standard_error_eV": 0.27, "barrier_standard_error_is": "from the 0.27 eV by which such a contact's cells usually scatter", "chemical_potentials_against_the_elements_eV": {"Ga": -0.65, "N": -0.65, "V": -1.16, "B": -0.58}, "cells": [{"contact_face": "(10-11)", "contact_strains_percent": [0.2, -1.2], "area_angstrom2": 70.4, "formula": "B83Ga72N72V42", "electron_barrier_eV": 1.32, "hole_barrier_eV": 1.84, "interface_energy_J_per_m2": 2.26, "rough_electron_barrier_at_the_opposite_face_eV": 0.77, "k_mesh": [4, 4, 1], "largest_force_eV_per_angstrom": 0.028, "relaxation_settled": true, "thickest_mixed_layer_angstrom": 0.0, "contact_atoms": 125, "contact_atoms_over_3.6_angstrom_from_the_semiconductors": 90, "structure_from_the_learned_potential": {"lattice_angstrom": [[-1.594, 8.284, 0.0], [-7.971, -2.761, 0.0], [-2.427, 2.186, 37.687]], "species": ["B", "B", "B", "B", "B", "B", "V", "V", "V", "V", "V", "V", "B", "B", "B", "B", "B", "B", "B", "B", "B", "B", "B", "B", "V", "V", "V", "V", "V", "V", "B", "B", "B", "B", "B", "N", "N", "N", "N", "N", "N", "N", "N", "Ga", "Ga", "Ga", "Ga", "Ga", "Ga", "Ga", "Ga", "N", "N", "N", "N", "N", "N", "N", "N", "Ga", "Ga", "Ga", "Ga", "Ga", "Ga", "Ga", "Ga", "N", "N", "N", "N", "N", "N", "N", "N", "Ga", "Ga", "Ga", "Ga", "Ga", "Ga", "Ga", "Ga", "N", "N", "N", "N", "N", "N", "N", "N", "Ga", "Ga", "Ga", "Ga", "Ga", "Ga", "Ga", "Ga", "N", "N", "N", "N", "N", "N", "N", "N", "Ga", "Ga", "Ga", "Ga", "Ga", "Ga", "Ga", "Ga", "N", "N", "N", "N", "N", "N", "N", "N", "Ga", "Ga", "Ga", "Ga", "Ga", "Ga", "Ga", "Ga", "N", "N", "N", "N", "N", "N", "N", "N", "Ga", "Ga", "Ga", "Ga", "Ga", "Ga", "Ga", "Ga", "N", "N", "N", "N", "N", "N", "N", "N", "Ga", "Ga", "Ga", "Ga", "Ga", "Ga", "Ga", "Ga", "N", "N", "N", "N", "N", "N", "N", "N", "Ga", "Ga", "Ga", "Ga", "Ga", "Ga", "Ga", "Ga", "B", "B", "B", "B", "B", "B", "V", "V", "V", "B", "V", "V", "V", "B", "B", "B", "B", "B", "B", "B", "B", "B", "B", "B", "V", "V", "V", "V", "V", "V", "B", "B", "B", "B", "B", "B", "B", "B", "B", "B", "B", "B", "V", "V", "V", "V", "V", "V", "B", "B", "B", "B", "B", "B", "B", "B", "B", "B", "B", "B", "V", "V", "V", "V", "V", "V", "B", "B", "B", "B", "B", "B", "B", "B", "B", "B", "B", "B", "V", "V", "V", "V", "V", "V", "B", "B", "B", "B", "B", "B"], "cartesian_positions_angstrom": [[-7.07, -2.179, -15.034], [-6.808, 3.794, -15.024], [-4.943, 1.486, -15.007], [-0.963, 2.9, -15.006], [-2.824, 5.201, -15.006], [-3.08, -0.807, -14.982], [-2.438, 7.421, -14.704], [-4.565, 3.745, -14.703], [-8.568, 2.358, -14.69], [-6.693, 0.045, -14.686], [-6.42, 6.03, -14.678], [-2.702, 1.444, -14.644], [-8.172, 4.598, -14.345], [-6.326, 2.27, -14.341], [-0.459, 1.409, -14.339], [-2.313, 3.713, -14.319], [-4.172, 5.969, -14.283], [-4.426, -0.02, -14.272], [-1.321, 0.677, -13.081], [-3.183, 3.0, -13.079], [-9.026, 3.901, -12.982], [-7.162, 1.54, -12.947], [-5.018, 5.217, -12.924], [-5.272, -0.753, -12.913], [-6.777, 3.809, -12.885], [-7.054, -2.135, -12.876], [-4.928, 1.558, -12.866], [-0.965, 2.951, -12.758], [-2.99, -0.761, -12.744], [-2.804, 5.27, -12.698], [-4.511, 3.614, -12.265], [-2.262, 7.676, -12.187], [-6.347, 6.008, -12.169], [-8.414, 2.482, -12.158], [-6.554, 0.098, -12.119], [-4.778, 2.823, -10.877], [-1.602, 8.232, -10.815], [-3.208, -0.047, -10.762], [-1.512, 2.744, -10.751], [-7.979, 2.778, -10.691], [-6.424, 5.587, -10.67], [-3.134, 5.461, -10.618], [-6.414, 0.042, -10.587], [-3.118, 1.825, -10.199], [-3.244, 7.301, -10.043], [-6.385, 1.894, -10.043], [-8.012, 4.611, -10.038], [-8.0, -0.959, -10.036], [-4.776, 4.675, -10.034], [-1.596, 4.528, -9.996], [-4.787, -0.846, -9.993], [-3.189, 1.845, -8.2], [-6.36, 1.866, -8.116], [-7.974, 4.604, -8.111], [-4.794, 4.603, -8.107], [-3.185, 7.366, -8.108], [-7.967, -0.949, -8.1], [-4.784, -0.908, -8.069], [-1.573, 4.586, -8.066], [-3.183, 0.023, -7.464], [-1.6, 2.738, -7.46], [-4.757, 2.761, -7.468], [-3.182, 5.519, -7.452], [-6.385, 0.011, -7.452], [-6.381, 5.53, -7.442], [-7.962, 2.765, -7.44], [-1.596, 8.274, -7.434], [-6.382, 0.006, -5.514], [-7.966, 2.764, -5.506], [-3.185, 0.007, -5.522], [-4.774, 2.76, -5.526], [-6.377, 5.523, -5.508], [0.002, -0.004, -5.503], [-1.597, 2.754, -5.519], [-3.189, 5.522, -5.514], [-7.971, -0.92, -4.86], [-1.593, 4.599, -4.865], [-4.782, -0.915, -4.866], [-6.37, 1.844, -4.861], [-7.968, 4.602, -4.854], [-3.191, 7.363, -4.86], [-3.186, 1.841, -4.858], [-4.78, 4.601, -4.863], [-7.971, -0.92, -2.917], [-1.594, 4.602, -2.917], [-4.783, -0.92, -2.917], [-6.377, 1.841, -2.917], [-7.971, 4.602, -2.917], [-3.188, 7.363, -2.917], [-3.188, 1.841, -2.917], [-4.783, 4.602, -2.917], [-6.377, 0.0, -2.277], [-7.971, 2.761, -2.277], [-3.188, 0.0, -2.277], [-4.783, 2.761, -2.277], [-6.377, 5.522, -2.277], [0.0, 0.0, -2.277], [-1.594, 2.761, -2.277], [-3.188, 5.522, -2.277], [-6.377, 0.0, -0.32], [-7.971, 2.761, -0.32], [-3.188, 0.0, -0.32], [-4.783, 2.761, -0.32], [-6.377, 5.522, -0.32], [0.0, 0.0, -0.32], [-1.594, 2.761, -0.32], [-3.188, 5.522, -0.32], [-7.971, -0.92, 0.32], [-1.594, 4.602, 0.32], [-4.783, -0.92, 0.32], [-6.377, 1.841, 0.32], [-7.971, 4.602, 0.32], [-3.188, 7.363, 0.32], [-3.188, 1.841, 0.32], [-4.783, 4.602, 0.32], [-7.971, -0.92, 2.277], [-1.594, 4.602, 2.277], [-4.783, -0.92, 2.277], [-6.377, 1.841, 2.277], [-7.971, 4.602, 2.277], [-3.188, 7.363, 2.277], [-3.188, 1.841, 2.277], [-4.783, 4.602, 2.277], [-6.377, 0.0, 2.917], [-7.971, 2.761, 2.917], [-3.188, 0.0, 2.917], [-4.783, 2.761, 2.917], [-6.377, 5.522, 2.917], [0.0, 0.0, 2.917], [-1.594, 2.761, 2.917], [-3.188, 5.522, 2.917], [-6.38, 0.001, 4.876], [-7.975, 2.764, 4.875], [-3.19, -0.004, 4.874], [-4.785, 2.759, 4.874], [-6.379, 5.522, 4.875], [-0.002, 0.002, 4.874], [-1.596, 2.76, 4.873], [-3.19, 5.519, 4.873], [-7.974, -0.919, 5.509], [-1.595, 4.6, 5.505], [-4.787, -0.92, 5.504], [-6.382, 1.843, 5.504], [-7.975, 4.605, 5.508], [-3.187, 7.36, 5.501], [-3.188, 1.838, 5.5], [-4.784, 4.601, 5.503], [-3.186, 7.354, 7.457], [-3.188, 1.83, 7.458], [-1.596, 4.598, 7.464], [-7.977, -0.915, 7.471], [-4.786, 4.596, 7.466], [-7.978, 4.612, 7.472], [-6.388, 1.848, 7.468], [-4.792, -0.92, 7.468], [-3.184, -0.012, 8.078], [-4.78, 2.75, 8.077], [-6.376, 5.522, 8.09], [-3.189, 5.516, 8.09], [-6.385, 0.011, 8.092], [-1.605, 2.76, 8.102], [-7.985, 2.773, 8.097], [-0.014, 0.007, 8.101], [-3.185, -0.039, 10.037], [-3.196, 5.498, 10.05], [-1.629, 2.754, 10.065], [-4.777, 2.734, 10.045], [-0.037, 0.023, 10.063], [-8.004, 2.802, 10.064], [-6.369, 5.532, 10.074], [-6.39, 0.04, 10.072], [-4.79, -0.891, 10.691], [-4.771, 4.571, 10.701], [-6.408, 1.902, 10.715], [-3.199, 1.777, 10.735], [-8.003, 4.655, 10.725], [-7.995, -0.893, 10.728], [-3.195, 7.326, 10.742], [-1.607, 4.596, 10.738], [-3.927, 6.535, 12.866], [-4.209, 0.551, 12.861], [-2.068, 4.22, 12.878], [-6.1, 2.818, 12.86], [-7.953, 5.109, 12.871], [-8.196, -0.86, 12.878], [-5.724, 5.041, 13.3], [-3.864, 2.749, 13.309], [-5.988, -0.932, 13.311], [-3.761, -1.011, 13.319], [-2.007, 0.449, 13.324], [-7.846, 1.374, 13.329], [-1.74, 6.432, 13.333], [-3.493, 4.974, 13.354], [-5.608, 1.294, 13.383], [-1.622, 2.679, 13.417], [-7.467, 3.595, 13.437], [-7.732, -2.384, 13.443], [-6.165, 6.6, 14.802], [-4.31, 4.3, 14.809], [-6.433, 0.61, 14.822], [-2.455, 1.996, 14.828], [-2.191, 7.973, 14.84], [-8.299, 2.907, 14.841], [-7.919, 5.141, 15.168], [-8.185, -0.837, 15.172], [-6.06, 2.84, 15.168], [-2.074, 4.229, 15.176], [-3.935, 6.53, 15.176], [-4.2, 0.544, 15.174], [-5.683, 5.082, 15.476], [-3.827, 2.783, 15.483], [-5.944, -0.905, 15.483], [-1.968, 0.479, 15.491], [-7.805, 1.396, 15.495], [-1.7, 6.46, 15.498], [-6.542, 4.366, 16.794], [-6.808, -1.618, 16.796], [-2.561, 5.745, 16.801], [-0.699, 3.444, 16.801], [-2.826, -0.238, 16.798], [-4.684, 2.065, 16.795], [-2.173, 7.989, 17.138], [-2.44, 2.007, 17.134], [-6.16, 6.607, 17.129], [-4.3, 4.308, 17.13], [-6.424, 0.623, 17.134], [-8.284, 2.925, 17.139], [-7.902, 5.162, 17.455], [-8.168, -0.821, 17.457], [-3.921, 6.542, 17.455], [-2.059, 4.242, 17.458], [-4.186, 0.561, 17.452], [-6.044, 2.862, 17.453], [-8.766, 4.446, 18.76], [-1.063, 1.226, 18.759], [-4.783, 5.827, 18.76], [-2.924, 3.527, 18.76], [-5.047, -0.155, 18.76], [-6.906, 2.147, 18.763], [-2.807, -0.217, 19.087], [-4.667, 2.085, 19.089], [-6.791, -1.599, 19.088], [-6.525, 4.383, 19.09], [-0.679, 3.465, 19.09], [-2.541, 5.766, 19.089], [-2.16, 8.002, 19.415], [-2.427, 2.021, 19.415], [-6.145, 6.622, 19.414], [-4.287, 4.32, 19.416], [-6.408, 0.64, 19.416], [-8.269, 2.94, 19.418], [-3.02, 7.291, 20.73], [-3.289, 1.31, 20.726], [-7.003, 5.907, 20.725], [-5.143, 3.608, 20.736], [-7.264, -0.072, 20.73], [-1.157, 4.991, 20.733], [-5.032, -0.139, 21.04], [-6.886, 2.162, 21.048], [-1.045, 1.245, 21.032], [-8.749, 4.464, 21.036], [-2.909, 3.546, 21.033], [-4.77, 5.845, 21.036], [-2.794, -0.2, 21.37], [-4.654, 2.1, 21.387], [-6.773, -1.581, 21.368], [-6.505, 4.398, 21.381], [-0.656, 3.483, 21.37], [-2.526, 5.782, 21.375]]}, "structure_relaxed_in_r2scan": {"lattice_angstrom": [[-1.594, 8.284, 0.0], [-7.971, -2.761, 0.0], [-2.413, 2.163, 37.754]], "species": ["B", "B", "B", "B", "B", "B", "V", "V", "V", "V", "V", "V", "B", "B", "B", "B", "B", "B", "B", "B", "B", "B", "B", "B", "V", "V", "V", "V", "V", "V", "B", "B", "B", "B", "B", "N", "N", "N", "N", "N", "N", "N", "N", "Ga", "Ga", "Ga", "Ga", "Ga", "Ga", "Ga", "Ga", "N", "N", "N", "N", "N", "N", "N", "N", "Ga", "Ga", "Ga", "Ga", "Ga", "Ga", "Ga", "Ga", "N", "N", "N", "N", "N", "N", "N", "N", "Ga", "Ga", "Ga", "Ga", "Ga", "Ga", "Ga", "Ga", "N", "N", "N", "N", "N", "N", "N", "N", "Ga", "Ga", "Ga", "Ga", "Ga", "Ga", "Ga", "Ga", "N", "N", "N", "N", "N", "N", "N", "N", "Ga", "Ga", "Ga", "Ga", "Ga", "Ga", "Ga", "Ga", "N", "N", "N", "N", "N", "N", "N", "N", "Ga", "Ga", "Ga", "Ga", "Ga", "Ga", "Ga", "Ga", "N", "N", "N", "N", "N", "N", "N", "N", "Ga", "Ga", "Ga", "Ga", "Ga", "Ga", "Ga", "Ga", "N", "N", "N", "N", "N", "N", "N", "N", "Ga", "Ga", "Ga", "Ga", "Ga", "Ga", "Ga", "Ga", "N", "N", "N", "N", "N", "N", "N", "N", "Ga", "Ga", "Ga", "Ga", "Ga", "Ga", "Ga", "Ga", "B", "B", "B", "B", "B", "B", "V", "V", "V", "B", "V", "V", "V", "B", "B", "B", "B", "B", "B", "B", "B", "B", "B", "B", "V", "V", "V", "V", "V", "V", "B", "B", "B", "B", "B", "B", "B", "B", "B", "B", "B", "B", "V", "V", "V", "V", "V", "V", "B", "B", "B", "B", "B", "B", "B", "B", "B", "B", "B", "B", "V", "V", "V", "V", "V", "V", "B", "B", "B", "B", "B", "B", "B", "B", "B", "B", "B", "B", "V", "V", "V", "V", "V", "V", "B", "B", "B", "B", "B", "B"], "cartesian_positions_angstrom": [[-7.072, -2.168, -15.089], [-6.818, 3.801, -15.109], [-4.947, 1.494, -15.072], [-0.954, 2.911, -15.048], [-2.825, 5.208, -15.059], [-3.086, -0.8, -15.034], [-2.449, 7.421, -14.779], [-4.568, 3.756, -14.785], [-8.575, 2.371, -14.768], [-6.689, 0.058, -14.77], [-6.42, 6.043, -14.769], [-2.705, 1.442, -14.657], [-8.169, 4.612, -14.396], [-6.327, 2.288, -14.405], [-0.448, 1.422, -14.368], [-2.307, 3.727, -14.358], [-4.182, 5.974, -14.333], [-4.431, -0.012, -14.306], [-1.306, 0.666, -13.113], [-3.199, 3.033, -13.118], [-9.017, 3.911, -13.015], [-7.15, 1.554, -12.986], [-5.017, 5.234, -12.946], [-5.266, -0.753, -12.932], [-6.767, 3.833, -12.979], [-7.032, -2.126, -12.922], [-4.95, 1.587, -12.934], [-0.95, 2.977, -12.788], [-2.988, -0.743, -12.768], [-2.801, 5.298, -12.748], [-4.538, 3.609, -12.299], [-2.234, 7.69, -12.199], [-6.384, 5.962, -12.183], [-8.374, 2.515, -12.166], [-6.532, 0.098, -12.131], [-4.776, 2.829, -10.868], [-1.614, 8.221, -10.796], [-3.196, -0.055, -10.752], [-1.515, 2.74, -10.753], [-8.006, 2.759, -10.669], [-6.417, 5.605, -10.654], [-3.131, 5.459, -10.602], [-6.422, 0.044, -10.591], [-3.126, 1.829, -10.212], [-3.235, 7.296, -10.04], [-6.387, 1.899, -10.062], [-8.006, 4.602, -10.065], [-8.002, -0.968, -10.059], [-4.778, 4.68, -10.039], [-1.603, 4.52, -9.997], [-4.793, -0.837, -10.003], [-3.191, 1.843, -8.192], [-6.367, 1.864, -8.114], [-7.977, 4.602, -8.114], [-4.797, 4.605, -8.098], [-3.189, 7.36, -8.088], [-7.97, -0.95, -8.098], [-4.788, -0.905, -8.065], [-1.579, 4.58, -8.048], [-3.187, 0.021, -7.471], [-1.601, 2.732, -7.467], [-4.764, 2.759, -7.479], [-3.184, 5.513, -7.456], [-6.391, 0.011, -7.465], [-6.388, 5.529, -7.455], [-7.965, 2.765, -7.45], [-1.595, 8.272, -7.445], [-6.384, 0.005, -5.512], [-7.967, 2.763, -5.504], [-3.188, 0.006, -5.516], [-4.776, 2.759, -5.523], [-6.38, 5.523, -5.507], [0.001, -0.006, -5.5], [-1.598, 2.75, -5.512], [-3.19, 5.52, -5.506], [-7.972, -0.922, -4.867], [-1.594, 4.596, -4.873], [-4.785, -0.916, -4.873], [-6.372, 1.843, -4.868], [-7.97, 4.601, -4.861], [-3.192, 7.362, -4.867], [-3.189, 1.84, -4.863], [-4.784, 4.6, -4.87], [-7.971, -0.92, -2.917], [-1.594, 4.602, -2.917], [-4.783, -0.92, -2.917], [-6.377, 1.841, -2.917], [-7.971, 4.602, -2.917], [-3.188, 7.363, -2.917], [-3.188, 1.841, -2.917], [-4.783, 4.602, -2.917], [-6.377, 0.0, -2.277], [-7.971, 2.761, -2.277], [-3.188, 0.0, -2.277], [-4.783, 2.761, -2.277], [-6.377, 5.522, -2.277], [0.0, 0.0, -2.277], [-1.594, 2.761, -2.277], [-3.188, 5.522, -2.277], [-6.377, 0.0, -0.32], [-7.971, 2.761, -0.32], [-3.188, 0.0, -0.32], [-4.783, 2.761, -0.32], [-6.377, 5.522, -0.32], [0.0, 0.0, -0.32], [-1.594, 2.761, -0.32], [-3.188, 5.522, -0.32], [-7.971, -0.92, 0.32], [-1.594, 4.602, 0.32], [-4.783, -0.92, 0.32], [-6.377, 1.841, 0.32], [-7.971, 4.602, 0.32], [-3.188, 7.363, 0.32], [-3.188, 1.841, 0.32], [-4.783, 4.602, 0.32], [-7.971, -0.92, 2.277], [-1.594, 4.602, 2.277], [-4.783, -0.92, 2.277], [-6.377, 1.841, 2.277], [-7.971, 4.602, 2.277], [-3.188, 7.363, 2.277], [-3.188, 1.841, 2.277], [-4.783, 4.602, 2.277], [-6.377, 0.0, 2.917], [-7.971, 2.761, 2.917], [-3.188, 0.0, 2.917], [-4.783, 2.761, 2.917], [-6.377, 5.522, 2.917], [0.0, 0.0, 2.917], [-1.594, 2.761, 2.917], [-3.188, 5.522, 2.917], [-6.381, 0.005, 4.868], [-7.976, 2.766, 4.868], [-3.191, 0.0, 4.867], [-4.785, 2.762, 4.868], [-6.38, 5.525, 4.869], [-0.004, 0.003, 4.868], [-1.598, 2.763, 4.868], [-3.191, 5.524, 4.868], [-7.974, -0.917, 5.509], [-1.597, 4.604, 5.509], [-4.787, -0.916, 5.507], [-6.382, 1.847, 5.508], [-7.976, 4.608, 5.509], [-3.192, 7.364, 5.509], [-3.191, 1.84, 5.508], [-4.786, 4.603, 5.507], [-3.195, 7.36, 7.459], [-3.194, 1.834, 7.457], [-1.599, 4.604, 7.459], [-7.976, -0.912, 7.46], [-4.789, 4.601, 7.456], [-7.98, 4.616, 7.46], [-6.387, 1.856, 7.459], [-4.792, -0.912, 7.458], [-3.193, -0.006, 8.104], [-4.783, 2.759, 8.101], [-6.378, 5.531, 8.098], [-3.196, 5.517, 8.101], [-6.384, 0.018, 8.097], [-1.606, 2.761, 8.099], [-7.985, 2.778, 8.098], [-0.015, 0.009, 8.1], [-3.195, -0.03, 10.056], [-3.199, 5.499, 10.046], [-1.619, 2.754, 10.04], [-4.783, 2.749, 10.055], [-0.042, 0.019, 10.05], [-8.01, 2.806, 10.054], [-6.385, 5.544, 10.05], [-6.4, 0.052, 10.053], [-4.816, -0.893, 10.734], [-4.791, 4.592, 10.753], [-6.418, 1.899, 10.717], [-3.19, 1.803, 10.758], [-8.006, 4.654, 10.707], [-7.99, -0.896, 10.71], [-3.201, 7.327, 10.746], [-1.608, 4.588, 10.723], [-3.91, 6.527, 12.841], [-4.199, 0.533, 12.844], [-2.056, 4.207, 12.85], [-6.089, 2.804, 12.838], [-7.946, 5.098, 12.85], [-8.189, -0.875, 12.86], [-5.693, 5.025, 13.3], [-3.844, 2.732, 13.307], [-5.959, -0.95, 13.309], [-3.727, -1.015, 13.339], [-1.994, 0.438, 13.324], [-7.83, 1.362, 13.327], [-1.729, 6.424, 13.338], [-3.461, 4.973, 13.354], [-5.587, 1.285, 13.375], [-1.6, 2.671, 13.397], [-7.449, 3.587, 13.411], [-7.714, -2.393, 13.422], [-6.145, 6.592, 14.804], [-4.289, 4.296, 14.807], [-6.416, 0.601, 14.817], [-2.438, 1.992, 14.821], [-2.175, 7.968, 14.833], [-8.283, 2.9, 14.83], [-7.903, 5.136, 15.157], [-8.173, -0.841, 15.162], [-6.038, 2.833, 15.16], [-2.06, 4.224, 15.167], [-3.915, 6.527, 15.171], [-4.177, 0.54, 15.17], [-5.667, 5.072, 15.462], [-3.812, 2.774, 15.469], [-5.93, -0.914, 15.464], [-1.955, 0.472, 15.477], [-7.791, 1.387, 15.476], [-1.685, 6.451, 15.482], [-6.53, 4.356, 16.783], [-6.796, -1.626, 16.786], [-2.549, 5.736, 16.794], [-0.687, 3.436, 16.791], [-2.815, -0.245, 16.791], [-4.673, 2.056, 16.786], [-2.159, 7.984, 17.134], [-2.426, 2.002, 17.138], [-6.15, 6.602, 17.136], [-4.288, 4.3, 17.139], [-6.418, 0.618, 17.139], [-8.272, 2.922, 17.135], [-7.894, 5.151, 17.44], [-8.161, -0.832, 17.441], [-3.914, 6.532, 17.442], [-2.053, 4.23, 17.443], [-4.18, 0.549, 17.439], [-6.036, 2.851, 17.439], [-8.756, 4.437, 18.753], [-1.052, 1.216, 18.755], [-4.769, 5.816, 18.758], [-2.911, 3.517, 18.758], [-5.034, -0.164, 18.759], [-6.893, 2.138, 18.757], [-2.797, -0.233, 19.084], [-4.656, 2.072, 19.085], [-6.784, -1.61, 19.076], [-6.52, 4.37, 19.082], [-0.67, 3.456, 19.084], [-2.531, 5.751, 19.083], [-2.146, 7.995, 19.416], [-2.416, 2.012, 19.416], [-6.13, 6.615, 19.416], [-4.272, 4.312, 19.422], [-6.394, 0.633, 19.417], [-8.255, 2.934, 19.419], [-3.006, 7.281, 20.732], [-3.276, 1.301, 20.733], [-6.988, 5.898, 20.724], [-5.129, 3.596, 20.739], [-7.254, -0.082, 20.728], [-1.144, 4.98, 20.734], [-5.022, -0.15, 21.036], [-6.869, 2.154, 21.043], [-1.042, 1.231, 21.027], [-8.742, 4.448, 21.033], [-2.9, 3.532, 21.036], [-4.754, 5.831, 21.033], [-2.782, -0.209, 21.379], [-4.641, 2.09, 21.401], [-6.763, -1.59, 21.364], [-6.491, 4.39, 21.39], [-0.646, 3.471, 21.374], [-2.514, 5.77, 21.382]]}}], "notes_on_the_results": {"notes": ["the search could add or remove atoms at the chemical potentials given, as if from a reservoir, and the interface energy includes what that gained; had the two crystals been their only source, with pure elements left over, the same cells would give 2.32 J/m², or less if those elements reacted in turn"]}, "run_times": ["structure search with the learned potential PET-MAD, 7 runs (87 to 269 atoms): 704 to 1,348 s each on 16 vCPUs (AMD EPYC).", "r²SCAN relaxation in our DFT code (269 atoms): 362 s on 16 vCPUs (AMD EPYC).", "r²SCAN single point in our DFT code (269 atoms): 1,041 s on 60 vCPUs (AMD EPYC)."]}